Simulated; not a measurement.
{"formula": "Cu2SnTe3", "space_group": "Imm2", "property": "shifts of the vibrations at Γ with pressure", "method": {"name": "harmonic modes at Γ, from force constants by displacements in r²SCAN+rVV10, in cells with 2% less and more volume, with the shape and atoms relaxed", "program": "The DFT code, with our own scripts for the modes and their slopes", "known_error": "In our only test on a metal, Sb, the slope was nearly twice the measured one, while in 14 insulators without moments, half of 62 measured slopes, all under 10 cm⁻¹ per GPa, were met within 0.4."}, "notes": ["A Grüneisen parameter is −d ln ν/d ln V, and a slope is that times the frequency over the bulk modulus, both at zero pressure and 0 K.", "Under 50 cm⁻¹ neither a Grüneisen parameter nor a slope counts as a value, since a small error in the forces can change them much.", "In our tests, two codes' Grüneisen parameters differed by up to 0.15 for lines above 170 cm⁻¹, and mostly by up to 0.4 for those from 90 to 150, and none under 90 was compared. For a line near 90 cm⁻¹ that pressure softens fast, they were −5.9 and −4.4.", "The k-points can move a metal's low modes far: in our tests a denser mesh raised one by half in one metal, and made a large imaginary one real in another.", "The values leave out spin–orbit coupling.", "The remaining notes are on the crystal's structure and ground state.", "r²SCAN+rVV10 puts Cu's and Ag's filled d levels too high, so such a compound's gap is typically 0.6 to 1.1 eV too narrow, and can close."], "caution": "Some of these results are doubtful; see the notes after them.", "structure": {"cell": {"a": 4.338, "b": 12.914, "c": 6.046}, "sites": [["Cu", "4d", 0, 0.3299, 0], ["Sn", "2a", 0, 0, 0.0269], ["Te", "2b", 0, 0.5, 0.2203], ["Te", "4d", 0, 0.1801, 0.2777]], "relaxed_in": "r²SCAN+rVV10", "starting_structure": "a calculated one from the Materials Project"}, "values": {"highest_mode_slope_cm-1_per_GPa": 5.3, "highest_mode_gruneisen_parameter": 1.53, "least_gruneisen_parameter_of_modes_from_50_cm-1": -1.2, "modes": [{"frequency_cm-1": 46, "symmetry": "A2", "allowed_in": "Raman", "gruneisen_parameter": null, "slope_cm-1_per_GPa": null, "kinetic_energy_and_motion": "Te 60%, Cu 40%"}, {"frequency_cm-1": 51, "symmetry": "B1", "allowed_in": "Raman and infrared", "gruneisen_parameter": -1.2, "slope_cm-1_per_GPa": -1.1, "kinetic_energy_and_motion": "Te 51%, Sn 34%, Cu 15%"}, {"frequency_cm-1": 71, "symmetry": "B2", "allowed_in": "Raman and infrared", "gruneisen_parameter": -0.2, "slope_cm-1_per_GPa": -0.2, "kinetic_energy_and_motion": "Te 48%, Cu 29%, Sn 23%"}, {"frequency_cm-1": 78, "symmetry": "A1", "allowed_in": "Raman and infrared", "gruneisen_parameter": 0.0, "slope_cm-1_per_GPa": 0.0, "kinetic_energy_and_motion": "Te 49%, Cu 32%, Sn 19%"}, {"frequency_cm-1": 122, "symmetry": "B2", "allowed_in": "Raman and infrared", "gruneisen_parameter": 1.7, "slope_cm-1_per_GPa": 3.8, "kinetic_energy_and_motion": "Te 68%, Cu 29%"}, {"frequency_cm-1": 126, "symmetry": "A1", "allowed_in": "Raman and infrared", "gruneisen_parameter": 1.4, "slope_cm-1_per_GPa": 3.3, "kinetic_energy_and_motion": "Te 76%, Cu 22%"}, {"frequency_cm-1": 139, "symmetry": "A1", "allowed_in": "Raman and infrared", "gruneisen_parameter": 2.4, "slope_cm-1_per_GPa": 6.2, "kinetic_energy_and_motion": "Cu 68%, Te 27%; stretches Cu–Te"}, {"frequency_cm-1": 150, "symmetry": "B2", "allowed_in": "Raman and infrared", "gruneisen_parameter": 2.3, "slope_cm-1_per_GPa": 6.5, "kinetic_energy_and_motion": "Cu 63%, Te 35%; stretches Cu–Te"}, {"frequency_cm-1": 153, "symmetry": "B1", "allowed_in": "Raman and infrared", "gruneisen_parameter": 1.3, "slope_cm-1_per_GPa": 3.7, "kinetic_energy_and_motion": "Te 52%, Sn 47%"}, {"frequency_cm-1": 163, "symmetry": "B2", "allowed_in": "Raman and infrared", "gruneisen_parameter": 2.7, "slope_cm-1_per_GPa": 8.0, "kinetic_energy_and_motion": "Cu 57%, Te 43%; stretches Cu–Te"}, {"frequency_cm-1": 170, "symmetry": "A1", "allowed_in": "Raman and infrared", "gruneisen_parameter": 2.17, "slope_cm-1_per_GPa": 6.8, "kinetic_energy_and_motion": "Cu 52%, Te 39%; stretches Cu–Te"}, {"frequency_cm-1": 177, "symmetry": "A2", "allowed_in": "Raman", "gruneisen_parameter": 2.74, "slope_cm-1_per_GPa": 8.9, "kinetic_energy_and_motion": "Cu 60%, Te 40%; stretches Cu–Te"}, {"frequency_cm-1": 178, "symmetry": "B1", "allowed_in": "Raman and infrared", "gruneisen_parameter": 2.55, "slope_cm-1_per_GPa": 8.3, "kinetic_energy_and_motion": "Cu 64%, Te 36%; stretches Cu–Te"}, {"frequency_cm-1": 188, "symmetry": "B2", "allowed_in": "Raman and infrared", "gruneisen_parameter": 1.4, "slope_cm-1_per_GPa": 4.8, "kinetic_energy_and_motion": "Sn 54%, Te 46%"}, {"frequency_cm-1": 189, "symmetry": "A1", "allowed_in": "Raman and infrared", "gruneisen_parameter": 1.53, "slope_cm-1_per_GPa": 5.3, "kinetic_energy_and_motion": "Te 48%, Sn 47%"}], "bulk_modulus_GPa": 55, "percent_change_of_axes_for_1_percent_of_volume": {"a": 0.34, "b": 0.33, "c": 0.33}}, "ground_state": {"method": "r²SCAN+rVV10", "program": "dft", "energy_above_hull_meV_per_atom": 18, "magnetic_order": "none"}, "notes_on_the_results": {"notes": ["If it's really a metal, free electrons largely hide the infrared lines.", "A separate calculation of its harmonic spectrum, by frozen waves, found no imaginary mode at its own wavevectors."]}, "run_times": {"this_property": ["r²SCAN+rVV10 relaxation in a fixed cell, 6 runs (6 atoms, 540 k-points): from 12 s (1 step) to 28 s (5 steps) on 16 vCPUs (AMD EPYC), summing to 2.0 min.", "r²SCAN+rVV10 finite-difference Γ-point phonons with their ground state, 3 runs (6 atoms, 540 k-points): 5.2 to 5.5 min each on 16 vCPUs (AMD EPYC), summing to 16 min.", "Together these used 4.8 vCPU-hours."]}}